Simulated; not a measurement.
{"formula": "Mg5Au2Ga5", "space_group": "C2/m", "property": "Bader charges", "method": {"name": "r²SCAN, with Bader's analysis of the density", "program": "our DFT code", "known_error": "In our tests on over 100 crystals, our DFT code's and VASP's mean charges of an element differed by 0.01 e in the median, and by about 0.3 e at most, in perchlorates, where our DFT code's match a calculation with all the electrons."}, "notes": ["Sites are numbered by element in the order of the structure's list, and are given only where an element's atoms differ by 0.05 e or more.", "A Bader charge is not an oxidation state: in a salt it's usually smaller, and in an alloy it also counts how the atoms share the space.", "Our own script averages the atoms' charges, and gives any maximum of the density on a bond between two like atoms of a non-metal or metalloid to those atoms.", "Electrons between the atoms, as in an electride, count as an atom's unless the density has a maximum there.", "The values leave out spin–orbit coupling."], "structure": {"cell": {"a": 14.187, "b": 4.335, "c": 9.655, "beta": 130.21}, "sites": [["Mg", "2a", 0, 0, 0], ["Mg", "4i", 0.1009, 0, 0.4024], ["Mg", "4i", 0.1847, 0, 0.83], ["Au", "4i", 0.3478, 0, 0.7544], ["Ga", "2d", 0, 0.5, 0.5], ["Ga", "4i", 0.2742, 0, 0.337], ["Ga", "4i", 0.4336, 0, 0.1499]], "relaxed_in": "r²SCAN", "starting_structure": "a calculated one from the Alexandria database"}, "values": {"mean_charges_e": {"Mg": 1.56, "Au": -1.82, "Ga": -0.83}, "charges_of_unlike_sites_e": {"Mg1": 1.6, "Mg2": 1.57, "Mg3": 1.52, "Ga1": -0.88, "Ga2": -0.28, "Ga3": -1.36}, "mean_basin_volumes_Å3": {"Mg": 6.9, "Au": 30.5, "Ga": 26.2}}, "ground_state": {"method": "r²SCAN", "program": "our DFT code", "energy_above_hull_meV_per_atom": 60, "magnetic_order": "none"}, "run_times": {"this_property": ["Our DFT code, r²SCAN single point with Bader charges (12 atoms, 375 k-points): 12 s on 16 vCPUs (AMD EPYC)."]}}